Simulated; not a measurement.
{"formula": "HfZr2Ni3PdAs4", "space_group": "Pm", "property": "relaxed structure and formation energy", "method": {"name": "r²SCAN", "program": "dft", "known_error": "On compounds other than oxides and halides in our tests, it missed measured formation enthalpies by 0.06 eV per atom and volumes by 1.6% on average. Its competing phases and elements may have used any of our builds. Put on one zero, their energies agreed within 0.13 meV per atom in nine of ten, but about one magnetic run in fifty ended in another state."}, "notes": ["A learned potential took the relaxation's first steps, and DFT finished it. No distortion of lower symmetry was looked for, except any that an order of spins or orbitals brings, so the crystal may be unstable against one.", "The values with spin–orbit coupling rest on a further run, with no atom moved. All the others leave it out.", "The hull is built from a list of measured and predicted phases of these elements, in the same method. Most of those were relaxed by a learned potential and then loosely by DFT, which in a few left the potential's cell as it was.", "In our tests the cohesive energies of 22 transition metals missed by 0.4 eV per atom on average, and a compound carries its elements' errors in proportion.", "The states at the Fermi level are averaged over about 0.1 eV.", "A label such as Zr1 counts that element's sites, in the structure's order.", "The formation energy is relative to hcp Hf, ω-Zr (lower in r²SCAN than its usual form), ferromagnetic fcc Ni, fcc Pd (ferromagnetic in r²SCAN, unlike the real metal; the moments lower that metal by about 10 meV per Pd atom) and black As (not its usual form).", "Our list of phases has no other structure of this formula, so none was compared."], "values": {"formation_energy_eV_per_atom": -0.847, "energy_above_hull_meV_per_atom": 36, "cohesive_energy_eV_per_atom": 5.15, "band_gap_eV": 0.0, "states_at_fermi_level_per_eV_per_atom": 0.15, "unenhanced_sommerfeld_coefficient_mJ_per_K2_per_mol_of_atoms": 0.35, "density_g_per_cm3": 8.63, "volume_Å3_per_atom": 16.5, "magnetic_order": "none", "formation_energy_with_spin_orbit_eV_per_atom": -0.847, "band_gap_with_spin_orbit_eV": 0.0, "states_at_fermi_level_with_spin_orbit_per_eV_per_atom": 0.15, "dimensions_of_bonding": 3, "is_polar": true, "nearest_neighbours_Å": {"Ni–As": 2.35, "Pd–As": 2.5, "Zr–As": 2.61, "Hf–As": 2.73}, "neighbours": {"Hf": "5 As (2 at 2.73, 1 at 2.74 and 2 at 2.78 Å), 5 Ni (1 at 2.75, 2 at 2.78 and 2 at 3.00 Å), 1 Pd at 3.10 Å and 2 Zr at 3.39 Å [1 more As at 3.36 Å]", "Zr1": "5 As (2 at 2.73, 1 at 2.84 and 2 at 2.85 Å), 4 Ni (1 at 2.76, 2 at 2.88 and 1 at 3.05 Å), 2 Pd at 2.99 Å, 2 Hf at 3.39 Å and 2 Zr at 3.39 and 3.45 Å [1 more As at 3.69 Å]", "Zr2": "5 As (1 at 2.61, 2 at 2.71 and 2 at 2.80 Å), 4 Ni (1 at 2.90, 2 at 3.06 and 1 at 3.10 Å), 2 Pd at 3.00 Å and 2 Zr at 3.39 and 3.45 Å", "Ni1": "4 As (1 at 2.44, 1 at 2.45 and 2 at 2.47 Å), 2 Ni at 2.66 Å, 1 Hf at 2.75 Å and 4 Zr (2 at 2.88 and 2 at 3.06 Å) [NiAs₄ tetrahedron, angles 102 to 114°]", "Ni2": "4 As (2 at 2.35, 1 at 2.38 and 1 at 2.48 Å), 2 Ni at 2.66 Å, 2 Zr at 2.76 and 3.10 Å and 2 Hf at 2.78 Å [NiAs₄ tetrahedron, angles 104 to 115°]", "Ni3": "4 As (1 at 2.36, 2 at 2.41 and 1 at 2.62 Å), 2 Pd at 2.83 Å, 2 Zr at 2.90 and 3.05 Å and 2 Hf at 3.00 Å [NiAs₄ tetrahedron, uneven bonds, angles 88 to 118°]", "Pd": "4 As (2 at 2.50, 1 at 2.59 and 1 at 2.63 Å), 2 Ni at 2.83 Å, 4 Zr (2 at 2.99 and 2 at 3.00 Å) and 1 Hf at 3.10 Å [PdAs₄ tetrahedron, angles 94 to 120°]", "As1": "3 Ni (2 at 2.35 and 1 at 2.44 Å), 1 Pd at 2.63 Å and 4 Zr (2 at 2.71 and 2 at 2.85 Å)", "As2": "3 Ni (2 at 2.41 and 1 at 2.45 Å), 1 Pd at 2.59 Å, 4 Zr (2 at 2.73 and 2 at 2.80 Å) and 1 Hf at 2.74 Å", "As3": "2 Ni at 2.38 and 2.62 Å, 2 Pd at 2.50 Å, 2 Hf at 2.73 Å and 1 Zr at 2.84 Å", "As4": "4 Ni (1 at 2.36, 2 at 2.47 and 1 at 2.48 Å), 1 Zr at 2.61 Å and 2 Hf at 2.78 Å"}, "shortest_distances_of_other_pairs_Å": {"Hf–Hf": 3.84, "Pd–Pd": 3.84}, "lowest_mixture_of_other_formulas": [{"formula": "Zr2Ni3As3", "space_group": "Pnma", "share_of_atoms": 0.623, "formation_energy_eV_per_atom": -0.861, "structure_is_from": "OQMD"}, {"formula": "Hf3Pd4As4", "space_group": "Pm", "share_of_atoms": 0.143, "formation_energy_eV_per_atom": -0.847, "structure_is_from": "OQMD"}, {"formula": "Hf3Ni3As4", "space_group": "I-43d", "share_of_atoms": 0.13, "formation_energy_eV_per_atom": -0.851, "structure_is_from": "Alexandria"}, {"formula": "ZrAs", "space_group": "P6_3/mmc", "share_of_atoms": 0.052, "formation_energy_eV_per_atom": -1.332, "structure_is_from": "the Materials Project"}, {"formula": "HfPd3", "space_group": "P6_3/mmc", "share_of_atoms": 0.052, "formation_energy_eV_per_atom": -0.881, "structure_is_from": "the Materials Project"}], "energy_above_that_mixture_meV_per_atom": 36}, "structure": {"cell": {"a": 6.509, "b": 3.841, "c": 7.263, "beta": 91.3}, "sites": [["Hf", "1a", 0, 0, 0], ["Zr", "1b", 0.0581, 0.5, 0.6204], ["Zr", "1b", 0.5495, 0.5, 0.4758], ["Ni", "1a", 0.8912, 0, 0.3632], ["Ni", "1b", 0.1407, 0.5, 0.2496], ["Ni", "1b", 0.6791, 0.5, 0.8605], ["Pd", "1a", 0.3814, 0, 0.7516], ["As", "1a", 0.2647, 0, 0.4018], ["As", "1a", 0.7689, 0, 0.6799], ["As", "1b", 0.2925, 0.5, 0.9546], ["As", "1b", 0.7671, 0.5, 0.1777]], "relaxed_in": "r²SCAN", "before_relaxation": {"source": "a calculated one from the Open Quantum Materials Database", "space_group": "Pm", "cell": {"a": 6.527, "b": 3.862, "c": 7.343, "beta": 91.13}, "sites": [["Hf", "1a", 0, 0, 0], ["Zr", "1b", 0.0596, 0.5, 0.6224], ["Zr", "1b", 0.5516, 0.5, 0.4786], ["Ni", "1a", 0.8908, 0, 0.3638], ["Ni", "1b", 0.1411, 0.5, 0.2496], ["Ni", "1b", 0.6796, 0.5, 0.8628], ["Pd", "1a", 0.3818, 0, 0.7533], ["As", "1a", 0.2661, 0, 0.4033], ["As", "1a", 0.77, 0, 0.6806], ["As", "1b", 0.2948, 0.5, 0.9564], ["As", "1b", 0.7654, 0.5, 0.1783]]}}, "notes_on_the_results": {"notes": ["Through its 5 As, Hf shares edges with 2 Hf, 2 Zr, 5 Ni and 1 Pd, and corners with 4 Zr, 5 Ni and 3 Pd. Through its 5 As, Zr1 shares edges with 2 Hf, 4 Zr, 4 Ni and 2 Pd, and corners with 4 Zr (Zr–As–Zr 134 to 138°), 6 Ni and 2 Pd. Through its 5 As, Zr2 shares edges with 4 Zr, 4 Ni and 2 Pd, and corners with 4 Hf, 4 Zr (Zr–As–Zr 134 to 138°) and 8 Ni. Through its 4 As, Ni1 shares edges with 1 Hf, 4 Zr and 2 Ni, and corners with 3 Hf, 2 Zr, 6 Ni (Ni–As–Ni 102 to 127°) and 2 Pd. Through its 4 As, Ni2 shares edges with 2 Hf, 2 Zr and 2 Ni, and corners with 6 Zr, 4 Ni (Ni–As–Ni 110 to 131°) and 4 Pd. Through its 4 As, Ni3 shares edges with 2 Hf, 2 Zr and 2 Pd, and corners with 2 Hf, 6 Zr and 8 Ni (Ni–As–Ni 106 to 131°). Through its 4 As, Pd shares edges with 1 Hf, 4 Zr and 2 Ni, and corners with 3 Hf, 2 Zr, 6 Ni and 2 Pd (Pd–As–Pd 101°).", "No lower state came from starting with parallel spins.", "It has no gap, as the valence and conduction bands overlap, by at least 0.34 eV.", "With spin–orbit coupling it has no gap, as the valence and conduction bands overlap by at least 0.34 eV. Without it there is none, as they overlap by at least 0.34 eV. The two overlaps come from different k-points, so a change in them needn't all be the coupling's."]}, "run_times": {"relaxation_and_ground_state": ["The learned potential PET-OMat, first guess at the structure, which DFT may not use (11 atoms): 10 s on 4 vCPUs (AMD EPYC).", "r²SCAN single point, 2 runs (11 atoms): 27 s (192 k-points, light settings) and 35 s (48 k-points, spin-polarised) on 4 vCPUs (AMD EPYC).", "r²SCAN single point, 3 runs (11 atoms): from 15 s (192 k-points, spin-polarised, light settings) to 20 s (480 k-points) on 16 vCPUs (AMD EPYC), summing to 52 s.", "r²SCAN relaxation (11 atoms, 210 k-points, 5 steps): 25 s on 16 vCPUs (AMD EPYC).", "r²SCAN single point with band energies, 3 runs (11 atoms, 240 k-points): from 18 s (bands at 30 k-points) to 70 s (bands at 1,148 k-points) on 16 vCPUs (AMD EPYC), summing to 2.1 min.", "r²SCAN single point with band energies (11 atoms, 240 k-points, bands at 15 k-points): 58 s on 4 vCPUs (AMD EPYC).", "r²SCAN single point with density of states (11 atoms, 96 k-points, 768-point k-mesh for the density of states): 23 s on 16 vCPUs (AMD EPYC).", "r²SCAN+SOC single point with density of states (11 atoms, 96 k-points, 768-point k-mesh for the density of states): 97 s on 16 vCPUs (AMD EPYC).", "r²SCAN+SOC single point with band energies (11 atoms, 96 k-points, bands at 15 k-points): 33 s on 16 vCPUs (AMD EPYC).", "Together these used 1.7 vCPU-hours."]}}